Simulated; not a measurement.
{"formula": "Mn21Ga2C6", "space_group": "C2", "property": "orbital make-up of the electronic states", "method": {"name": "r²SCAN, with Löwdin's projections of the states", "program": "our DFT code", "known_error": "In our tests on 61 crystals, our DFT code and VASP agreed within 0.05 eV on a centre and 1 point on a share nine times in ten, but another choice of orbitals often changes a share by 10 to 60% of itself, and typically moves a centre by 0.1 eV, or by 0.3 for an early metal's d and 0.7 for a metal's p."}, "notes": ["Our DFT code projects the states on free atoms' orbitals, made orthogonal by Löwdin's method, and our own script averages over energy, so counts and shares are approximate.", "A shell's centre is the mean energy of the middle 80% of its filled states, over all its element's atoms, and its marks are the means around their 10% and 90% points. Its count includes its share of the bonds, so a formally empty shell has one too.", "Energies are from the Fermi level, and states are counted down to −12 eV, or −17 for Ga 4s, Ga 4p and C 2p. A shell may have gaps between its marks, so its centre is a mean and needn't be a level. Weight in a distant band can pull a mark far out, and the centre too.", "Densities of states are of both spins, and are converged to about 5%, except beside narrow peaks and in dips. Those at the Fermi level are averaged over about 0.1 eV, so beside a steep edge they take in its tail.", "The rest of the states lies in shells that aren't named, such as most elements' outer s, or in no orbital, as between the atoms. Most metals' empty p shells aren't projected on, so their neighbours' counts and shares take in part of that weight.", "The remaining notes are on the crystal's structure and ground state.", "A non-collinear magnetic order, of which none was calculated, may be lower.", "r²SCAN can give a metal moments that are too large, or that the real one lacks, and can choose the wrong order.", "r²SCAN's large moments on Mn made several metals' volumes over 5% too large in our tests."], "structure": {"cell": {"a": 13.086, "b": 7.791, "c": 7.607, "beta": 124.1}, "sites": [["Mn", "2a", 0, 0, 0], ["Mn", "2a", 0, 0.3196, 0], ["Mn", "2a", 0, 0.6578, 0], ["Mn", "4c", 0.002, 0.662, 0.3446], ["Mn", "4c", 0.1141, 0.1656, 0.8447], ["Mn", "4c", 0.1135, 0.9393, 0.6118], ["Mn", "4c", 0.1163, 0.3895, 0.6103], ["Mn", "4c", 0.1199, 0.161, 0.3821], ["Mn", "4c", 0.1662, 0.4861, 0.3268], ["Mn", "4c", 0.1657, 0.8273, 0.3368], ["Mn", "4c", 0.1701, 0.8392, 0.0037], ["Mn", "4c", 0.1719, 0.4957, 0.9974], ["Ga", "4c", 0.2386, 0.6681, 0.7498], ["C", "4c", 0.0015, 0.3815, 0.7273], ["C", "4c", 0.0018, 0.9446, 0.2767], ["C", "4c", 0.2267, 0.163, 0.7204]], "relaxed_in": "r²SCAN", "starting_structure": "a calculated one from the Alexandria database"}, "values": {"filled_shells": {"Mn 3d": {"electrons_per_atom": 5.7, "centre_eV": -2.83, "lower_mark_eV": -5.1, "upper_mark_eV": -0.8}, "Ga 4s": {"electrons_per_atom": 1.3, "centre_eV": -7.61, "lower_mark_eV": -8.6, "upper_mark_eV": -2.7}, "Ga 4p": {"electrons_per_atom": 2.9, "centre_eV": -3.6, "lower_mark_eV": -6.3, "upper_mark_eV": -0.9}, "C 2p": {"electrons_per_atom": 3.6, "centre_eV": -4.92, "lower_mark_eV": -6.7, "upper_mark_eV": -1.7}}, "states_at_the_fermi_level_per_eV_per_atom": 0.51, "mean_states_per_eV_per_atom_in_ranges_from_the_fermi_level": {"−1.5 to 0 eV": 0.68, "−0.3 to 0 eV": 0.56, "0 to 0.3 eV": 0.59, "0 to 1.5 eV": 0.78}, "shares_at_the_fermi_level_percent": {"Mn 3d": 83, "C 2p": 4, "Ga 4p": 4, "the rest": 8}, "states_at_the_fermi_level_per_eV_per_atom_of_its_element": {"Mn 3d": 0.59, "Ga 4s": 0.03, "Ga 4p": 0.29, "C 2p": 0.11}}, "ground_state": {"method": "r²SCAN", "program": "our DFT code", "energy_above_hull_meV_per_atom": 113, "magnetic_order": "antiferromagnetic"}, "notes_on_the_results": {"notes": ["Within 1.5 eV of the Fermi level the density of states, per eV and atom and averaged over about 0.1 eV, is highest (0.95) at the upper end of that range. Within 1.5 eV of the Fermi level it is lowest (0.51) at the Fermi level.", "The remaining notes are on the crystal's structure and ground state.", "The crystal's relaxation began in space group Fm-3m with 29 atoms in the primitive cell, and didn't keep that symmetry."]}, "run_times": {"this_property": ["Our DFT code, r²SCAN single point with density of states (58 atoms, 108 k-points, 600-point k-mesh for the density of states, spin-polarised): 2.0 h on 16 vCPUs (Intel Xeon)."]}}